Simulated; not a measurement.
{"fragment": "H", "formula": "H", "covered_by": "O*, 20 in the cell, or 11.4 a nm²", "face": "Mo(110)", "about": "Part of a network of reactions for the thermal atomic layer deposition of Mo on itself. The slab was cut from the crystal at rev-vdW-DF2's lattice (a = 3.149 Å), and is 6.7 Å thick, with its lowest 50% of atoms held. In rev-vdW-DF2's tests of this slab with Cl, CO and an adatom, a finer k-mesh than the energies' moved an energy of adsorption by up to 0.03 eV (1.5%), a wider cell (where the site was the same) by 0.02 eV (0.8%), and more held layers by 0.02 eV (0.9%), where the percentages are of those energies' mean size. ", "method": "Plane-wave PAW DFT in our DFT code. rev-vdW-DF2 made the structures and vibrations, from starts that learned potentials proposed, and r²SCAN+rVV10, optB88-vdW and RPBE are single points on those structures. optB88-vdW is close kin to rev-vdW-DF2, so their agreement shows little. RPBE has no dispersion, so it binds large fragments too weakly, to the slab and to each other. A star marks what is adsorbed. Energies are electronic, with no zero-point energy unless they say so. PET-MAD ran with D3 dispersion. The slab is Mo100, with its lowest 50 atoms held, in a cell of 1.75 nm² by 20 Å, with a dipole correction. Its k-mesh is 2×2 shifted for structures and 3×3 for energies, which are extrapolated from a Gaussian smearing of 0.2 eV. Each energy had a search for lower electronic states. rev-vdW-DF2's also tested for a magnet, and the other methods have spin only where it found one. In a bond or a structure the slab's atoms are marked (s) and the layer's (l), and z is from the slab's highest atom under the layer alone. Atoms count as bonded within 1.22 times the sum of their covalent radii plus 0.1 Å, and hollows of different stacking aren't told apart. Wavenumbers are with the slab held still, so by the reduced mass the stretch of a bond to one of its atoms is too low, by up to about half where that atom is much the lighter. The layer is held still too, so the stretch of a heavy atom's bond to one of its light atoms can be several times too low. The layer's copies are spectators, and whatever the equation names is added to them. Every structure has that same count, which stay whole on the slab but are arranged anew, and its energy is taken against the layer alone, as its own search arranged it, which needn't be the lowest way. What is added can squeeze the spectators into the rest of a small cell, which can cost more than on a wide face at this coverage. Only a metal atom that is added, bare or in a complex, may bond to spectators, and not if one of its ligands is their like. Any other bond to one counts as another species, and so as another step. Whether such a layer would form, or last at a process's temperature, isn't tested here.", "the_layer_alone_in_rev-vdW-DF2": {"copies_by_their_bonds": {"O to 3 Mo": 16, "O to 4 Mo": 4}}, "known_errors": ["Against 9 binding energies of H, O and small molecules on Ru, Rh and Ir, derived from measurements, the mean absolute error was 0.33 eV (29% of the mean size) in rev-vdW-DF2, 0.49 (43%) in r²SCAN+rVV10, 0.33 (29%) in optB88-vdW and 0.29 (25%) in RPBE. In rev-vdW-DF2, all of them were too strong. RPBE's error is mostly that of NH₃ and two alkanes, which it binds too weakly or not at all. In rev-vdW-DF2, 7 differences between them of over 0.2 eV (0.61 on average) were 25% off, and 100% had the right sign. So rev-vdW-DF2 missed our pass mark (0.2 eV and 25%, with differences under 50% off and 85% right in sign). Trends between faces are barely tested. No measured case had a halogen, a precursor or a large ligand, or was on Mo or a compound.", "That check is of clean faces. Among spectators only two values were checked, water's binding among O on Ru and CO's barrier to burning among O on Rh (with 0.44 of a layer, against the measured 0.5), and the mean absolute error was 0.18 eV (20% of the mean size) in rev-vdW-DF2, 0.33 (37%) in r²SCAN+rVV10, 0.18 (21%) in optB88-vdW and 0.27 (30%) in RPBE. These are too few for a pass.", "A lower arrangement may exist. A fragment that is no step's reactant has seldom had such a start.", "Of 161 random states and tops on covered faces, a search twice as long from another seed found one lower by over 0.1 eV for 29 (18%), by 1.12 eV at most, and only a higher one for 25. It found one for 1 of the 2 that had none.", "In 14 random cases with no spin in the narrower cells, VASP's r²SCAN+rVV10 gave the saddles' heights over their two ends within 0.008 eV of this program's on average (1.0% of their mean size), and 0.04 eV at worst."], "search": "The learned potential PET-MAD relaxed 56 starts, and then 32 changes to the lowest. Another learned potential relaxed the lowest again. DFT relaxed 4 of the proposed structures.", "reaction": "0.5 H2(g) → H*", "its_energy_eV": {"covered": {"rev-vdW-DF2": -0.43, "r²SCAN+rVV10": -0.53, "optB88-vdW": -0.4, "RPBE": -0.25, "range": "0.28 eV, 70% of their mean size (0.13 eV without RPBE)", "signs": "agree"}, "clean": {"rev-vdW-DF2": -0.7, "r²SCAN+rVV10": -0.81, "optB88-vdW": -0.67, "RPBE": -0.58}}, "rise_from_the_clean_face_eV": {"rev-vdW-DF2": 0.27, "r²SCAN+rVV10": 0.28, "optB88-vdW": 0.28, "RPBE": 0.33, "range": "0.06 eV, 21% of their mean size (0.01 eV without RPBE)", "signs": "agree"}, "in_rev-vdW-DF2": {"bonded": "H to 3 Mo", "bonded_on_the_clean_face": "H to 3 Mo", "bonds_to_the_slab_Å": {"H1–Mo(s)": [1.89, 1.94, 2.16]}, "bader_charge_e": -0.38, "work_function_eV": {"the_layer_alone": 6.07, "with_it": 6.07}, "wavenumbers_cm-1": "531 1116 1254", "to_the_nearest_spectators_Å": ["H1–O(l) 2.55", "H1–O(l) 2.63", "H1–O(l) 2.73"], "structure_Å": "H1 0.00 0.00 0.91; Mo(s) -0.28 -1.65 -0.08; Mo(s) -1.35 0.89 -0.08; Mo(s) 1.21 1.58 0.07; O(l) -0.40 2.52 0.92; O(l) 2.55 0.61 1.10; O(l) -2.71 0.15 1.18"}, "notes": ["Some of the clean face's values are from a cell of another width."], "run_times": ["a search for a fragment's layers with the learned potential PET-MAD (137 atoms): 3,365 s on 16 vCPUs (AMD EPYC).", "anneals by molecular dynamics, and relaxations with a learned potential, and not DFT (120 atoms): 127 s on one shared H100.", "relaxations with a learned potential, and not DFT, 2 runs (120 to 121 atoms): 2 s each on one shared H100.", "rev-vdW-DF2 relaxation of a slab in our DFT code, 9 runs (120 to 121 atoms): 97 to 381 s each on 16 vCPUs (AMD EPYC).", "rev-vdW-DF2 single point on a slab in our DFT code, with a search for lower electronic states, 4 runs (120 to 121 atoms): 73 to 499 s each on 16 vCPUs (AMD EPYC).", "a search for a fragment's poses with the learned potential PET-MAD (101 atoms): 42 s on 16 vCPUs (AMD EPYC).", "a search for a fragment's poses among spectators with the learned potential PET-MAD (121 atoms): 361 s on 16 vCPUs (AMD EPYC).", "r²SCAN+rVV10 single point on a slab in our DFT code, with a search for lower electronic states, 2 runs (120 to 121 atoms): 361 to 368 s each on 16 vCPUs (AMD EPYC, Intel Xeon).", "optB88-vdW single point on a slab in our DFT code, with a search for lower electronic states, 2 runs (120 to 121 atoms): 97 to 102 s each on 16 vCPUs (AMD EPYC).", "RPBE single point on a slab in our DFT code, with a search for lower electronic states, 2 runs (120 to 121 atoms): 94 to 149 s each on 16 vCPUs (AMD EPYC, Intel Xeon).", "rev-vdW-DF2 force constants of an adsorbate by finite differences in our DFT code (121 atoms): 308 s on 16 vCPUs (AMD EPYC)."]}